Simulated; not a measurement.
{"material": "amorphous SiO₂/largely crystalline HfO₂ with an oxide layer of 50% Po and 50% Zr", "family": "dipole layers between amorphous silica and largely crystalline hafnia", "design": {"dopant": "Zr", "codopant": "Po", "share": 50}, "added_cations_1e14_per_cm2": {"Po": 3.63, "Zr": 3.63}, "method": "Learned potentials made this structure. NEP89 quenched the two films, and PET-MAD relaxed them, and then, with every mass set to 25 u, melted the middle of the stack at 5000 K, held it at 3200 K for 4.5 ps, cooled it to 1400 K in 9 ps and then to 100 K, and relaxed it. r²SCAN at 500 eV (PAW, Γ point, dipole correction) then relaxed it for up to 12 steps, towards 0.12 eV/Å. Atoms tagged 0 stayed where the potentials put them, and those tagged 2 moved as one body. The undoped stacks' and crystalline oxides' values were calculated beforehand in the DFT code, with the same PAW files. A threshold shift is the vacuum step of a blank, which is the same stack with a layer of HfO₂, less this stack's.", "check_against_measurements": "This method missed its check: for six elements, differences between mean shifts were 0.32 V off, where 0.25 was allowed and predicting no change gives 0.44. That supports a large change's direction, and not its size. The other quantities are unchecked. No measured shift was compared for Po. No measured shift was compared for Zr.", "limits": "There is no silicon channel, gate metal or fixed charge, and the layer was put at the interface by hand. The potentials have no explicit long-range electrostatics. PET-MAD's energies favour large dipoles more than r²SCAN's do, so it probably exaggerates differences between layers. The slab's free faces can set its gap. The melt's height is fixed by an assumed volume for each oxide, which the added thickness mostly repeats.", "note": "This is one small glass. Its step scatters from glass to glass by 0.6 to 1.2 V, depending on the layer, so only the mean of many is a prediction. A state's shares are as the DFT code divides it among the atoms, and another division would give other shares.", "zero_of_the_shifts": "The blank only adds HfO₂ to HfO₂, which should shift nothing, yet its vacuum step lies 0.26 ± 0.05 V from that of the stack with no layer, for an unknown cause. So the zero of these shifts is unsure by about that much, and those from the blank were mostly more negative than the measured ones.", "threshold_shift_of_all_cells_V": {"mean": -0.656, "standard_error": 0.065, "cells": 125, "mean_from_the_stack_with_no_layer": -0.385}, "r2SCAN": {"vacuum_step_hafnia_less_silica_eV": -1.994, "slab_gap_eV": 3.177, "highest_filled_state_shares": {"O": 0.95, "Si": 0.01, "Hf": 0.03, "Zr": 0.01, "Po": 0.01}, "lowest_empty_state_shares": {"O": 0.47, "Si": 0.01, "Hf": 0.03, "Zr": 0.05, "Po": 0.45}, "threshold_shift_V": 0.532, "largest_force_left_eV_per_angstrom": 0.133, "dopants": {"Po": {"effective_coordination_number": 3.89, "oxygen_bond_angstrom": 2.088, "share_of_its_oxygens_on_Si": 0.31, "share_of_its_oxygens_on_Hf": 0.31}, "Zr": {"effective_coordination_number": 5.15, "oxygen_bond_angstrom": 2.078, "share_of_its_oxygens_on_Si": 0.22, "share_of_its_oxygens_on_Hf": 0.39}}, "Si_O_Si_bridges": 44, "oxygens_on_one_Si": 8, "O_O_bonds": 0}, "structure_from_the_learned_potentials": {"cell_angstrom": [10.5, 10.5, 29.0], "elements": "O Si O O O O O O O O O O O Si Si Si O O Si Si O O O O Si Si O Si Si O Si O Si O O O O Si O Si Si O O O Si O O O O O Si O O O O O O O Si O Si O Si O O Si Si Si Si O O O Hf O O Hf Hf O O O O O O O O O O O O Hf O O O Hf O Hf O O O O O O Hf O Hf O O Hf Hf Hf O O Hf O O O Hf Hf O O O O Hf O Hf Hf O Hf O Hf O Hf O O Hf Hf O O O Hf O O O Hf O Zr O O O O O Po Zr Po O O Zr O O O O Po O O O Po Zr O", "tags": "011001110001000011001101111100011001001110000010100101100001111000110011111211222221112122211112112122211122112122221122112121221122211222111212111111111111111111111111", "positions_angstrom": [[9.02, 7.674, 5.933], [7.625, 7.102, 11.78], [5.66, 5.737, 10.138], [6.569, 7.898, 8.543], [5.704, 0.952, 7.585], [0.23, 8.714, 11.975], [7.803, 5.523, 11.612], [2.687, 1.87, 9.344], [7.184, 9.766, 5.995], [5.627, 4.313, 5.367], [6.888, 3.154, 7.252], [0.791, 2.785, 10.856], [9.786, 10.264, 5.893], [10.114, 6.482, 6.271], [3.222, 9.884, 6.213], [6.782, 3.162, 5.624], [10.186, 6.106, 12.373], [1.886, 7.253, 13.294], [4.653, 4.762, 6.633], [9.652, 3.538, 5.908], [4.296, 9.066, 13.107], [1.14, 6.788, 10.544], [3.261, 10.345, 7.765], [5.633, 2.634, 9.666], [4.13, 3.9, 12.786], [2.365, 6.294, 9.657], [1.654, 10.017, 10.098], [0.864, 7.202, 12.077], [9.175, 4.836, 8.53], [6.327, 1.685, 5.133], [5.993, 0.391, 6.061], [7.29, 10.086, 10.077], [0.595, 10.171, 11.344], [0.166, 2.249, 5.766], [3.303, 5.57, 6.208], [9.31, 3.702, 12.535], [5.41, 5.811, 7.599], [2.508, 6.942, 6.625], [3.585, 7.027, 10.479], [5.885, 2.147, 11.209], [7.759, 8.787, 9.261], [2.224, 7.022, 8.218], [3.272, 8.268, 6.133], [9.987, 6.098, 7.863], [8.67, 9.215, 6.424], [1.891, 0.118, 5.592], [8.316, 7.812, 10.48], [4.352, 3.371, 7.469], [7.465, 1.815, 11.303], [10.084, 5.055, 5.461], [0.534, 0.724, 6.295], [9.735, 4.645, 10.028], [1.067, 7.062, 5.914], [1.274, 0.567, 12.527], [5.581, 3.251, 12.382], [8.748, 9.251, 8.045], [8.274, 3.358, 5.052], [9.363, 3.619, 7.491], [5.638, 2.512, 8.058], [4.965, 0.848, 11.584], [8.065, 0.311, 11.342], [3.531, 3.439, 14.209], [9.321, 4.958, 11.563], [4.597, 10.316, 5.493], [0.81, 0.624, 7.925], [6.348, 6.304, 8.799], [2.245, 3.149, 10.277], [4.824, 6.443, 11.312], [2.168, 0.381, 8.815], [7.698, 5.417, 8.794], [4.325, 5.516, 12.54], [2.409, 4.649, 9.555], [9.063, 4.825, 19.848], [3.174, 3.289, 11.612], [7.354, 8.825, 20.308], [2.098, 0.743, 23.516], [2.246, 4.948, 19.774], [3.539, 0.894, 19.759], [3.847, 7.142, 23.947], [3.847, 9.949, 23.888], [7.346, 9.951, 23.896], [7.349, 1.892, 23.946], [3.847, 4.7, 23.893], [5.797, 8.78, 18.313], [5.671, 6.319, 18.217], [5.218, 7.431, 14.912], [9.087, 4.746, 21.94], [2.647, 4.037, 18.003], [9.096, 7.468, 22.132], [9.096, 0.746, 23.518], [5.596, 9.994, 21.934], [3.873, 8.882, 20.151], [3.85, 3.544, 20.269], [5.605, 10.147, 19.719], [0.154, 0.931, 19.868], [2.098, 5.994, 23.52], [7.971, 7.537, 13.284], [2.575, 9.826, 14.985], [9.086, 9.995, 21.934], [5.616, 3.602, 18.226], [7.345, 4.702, 23.901], [5.596, 4.746, 21.939], [5.598, 0.745, 23.519], [0.382, 8.81, 20.26], [7.182, 2.305, 18.335], [1.068, 2.234, 15.286], [3.847, 1.89, 23.946], [0.348, 3.331, 22.42], [7.469, 7.435, 18.508], [1.807, 10.395, 19.885], [2.095, 4.742, 21.937], [1.913, 6.732, 18.894], [3.849, 8.58, 22.417], [2.098, 2.215, 22.128], [5.597, 7.467, 22.134], [2.095, 9.991, 21.933], [4.06, 7.523, 18.571], [9.114, 10.108, 19.865], [0.345, 9.95, 23.885], [0.348, 7.142, 23.946], [7.367, 6.08, 20.021], [3.216, 7.976, 16.899], [0.348, 8.579, 22.416], [5.531, 1.08, 18.235], [7.347, 3.336, 22.423], [5.653, 4.961, 19.778], [7.349, 7.144, 23.948], [3.848, 3.331, 22.42], [0.406, 4.052, 20.229], [3.949, 2.379, 18.483], [0.349, 1.891, 23.945], [9.096, 5.996, 23.523], [5.6, 2.218, 22.134], [8.676, 3.843, 18.069], [0.411, 7.886, 18.228], [5.598, 5.995, 23.524], [9.097, 2.219, 22.132], [0.346, 4.7, 23.891], [5.862, 0.252, 14.488], [2.246, 3.834, 15.955], [7.541, 0.825, 19.651], [2.097, 7.465, 22.13], [1.414, 9.81, 17.983], [7.347, 8.584, 22.42], [8.164, 6.363, 16.792], [8.019, 0.718, 14.839], [7.783, 1.917, 16.439], [10.065, 10.372, 15.532], [2.974, 1.804, 16.841], [3.977, 6.055, 20.087], [7.721, 10.124, 12.766], [4.029, 0.502, 13.458], [6.249, 8.67, 13.856], [8.868, 4.59, 16.154], [7.84, 9.15, 15.315], [9.013, 8.926, 18.246], [3.219, 7.501, 14.956], [0.332, 4.71, 16.288], [2.789, 5.64, 15.471], [7.355, 3.512, 20.239], [9.654, 0.31, 10.956], [9.75, 8.505, 14.711], [9.294, 1.574, 13.691], [9.628, 6.5, 18.987], [0.264, 7.68, 16.248], [0.471, 2.538, 12.983], [1.548, 0.437, 16.156], [5.984, 7.503, 11.866]]}, "structure_after_r2SCAN": {"cell_angstrom": [10.5, 10.5, 29.0], "elements": "O Si O O O O O O O O O O O Si Si Si O O Si Si O O O O Si Si O Si Si O Si O Si O O O O Si O Si Si O O O Si O O O O O Si O O O O O O O Si O Si O Si O O Si Si Si Si O O O Hf O O Hf Hf O O O O O O O O O O O O Hf O O O Hf O Hf O O O O O O Hf O Hf O O Hf Hf Hf O O Hf O O O Hf Hf O O O O Hf O Hf Hf O Hf O Hf O Hf O O Hf Hf O O O Hf O O O Hf O Zr O O O O O Po Zr Po O O Zr O O O O Po O O O Po Zr O", "tags": "011001110001000011001101111100011001001110000010100101100001111000110011111211222221112122211112112122211122112122221122112121221122211222111212111111111111111111111111", "positions_angstrom": [[9.02, 7.674, 5.933], [7.608, 7.086, 11.773], [5.649, 5.727, 10.126], [6.569, 7.898, 8.543], [5.704, 0.952, 7.585], [0.349, 8.764, 12.02], [7.779, 5.496, 11.642], [2.72, 1.86, 9.321], [7.184, 9.766, 5.995], [5.627, 4.313, 5.367], [6.888, 3.154, 7.252], [0.826, 2.841, 10.78], [9.786, 10.264, 5.893], [10.114, 6.482, 6.271], [3.222, 9.884, 6.213], [6.782, 3.162, 5.624], [10.086, 6.286, 12.338], [1.982, 7.126, 13.166], [4.653, 4.762, 6.633], [9.652, 3.538, 5.908], [4.406, 9.116, 12.896], [1.121, 6.741, 10.514], [3.261, 10.345, 7.765], [5.713, 2.694, 9.647], [4.238, 3.902, 12.659], [2.37, 6.292, 9.636], [1.72, 9.959, 10.063], [0.881, 7.226, 12.025], [9.175, 4.836, 8.53], [6.327, 1.685, 5.133], [5.993, 0.391, 6.061], [7.347, 10.106, 10.048], [0.703, 10.182, 11.322], [0.166, 2.249, 5.766], [3.303, 5.57, 6.208], [9.511, 3.904, 12.74], [5.41, 5.811, 7.599], [2.508, 6.942, 6.625], [3.57, 7.036, 10.47], [6.015, 2.16, 11.147], [7.766, 8.778, 9.252], [2.224, 7.022, 8.218], [3.272, 8.268, 6.133], [9.987, 6.098, 7.863], [8.67, 9.215, 6.424], [1.891, 0.118, 5.592], [8.308, 7.802, 10.483], [4.352, 3.371, 7.469], [7.598, 1.837, 11.257], [10.084, 5.055, 5.461], [0.534, 0.724, 6.295], [9.7, 4.641, 10.062], [1.067, 7.062, 5.914], [1.484, 0.62, 12.401], [5.694, 3.267, 12.313], [8.748, 9.251, 8.045], [8.274, 3.358, 5.052], [9.363, 3.619, 7.491], [5.638, 2.512, 8.058], [5.1, 0.87, 11.49], [8.183, 0.319, 11.269], [3.662, 3.395, 14.074], [9.326, 5.008, 11.598], [4.597, 10.316, 5.493], [0.81, 0.624, 7.925], [6.348, 6.304, 8.799], [2.291, 3.163, 10.206], [4.825, 6.469, 11.276], [2.168, 0.381, 8.815], [7.698, 5.417, 8.794], [4.377, 5.515, 12.498], [2.451, 4.657, 9.503], [9.575, 4.826, 19.409], [3.238, 3.285, 11.537], [7.897, 8.782, 19.878], [2.625, 0.682, 23.103], [2.74, 4.833, 19.438], [4.072, 0.816, 19.35], [4.374, 7.081, 23.535], [4.374, 9.888, 23.476], [7.873, 9.89, 23.484], [7.876, 1.832, 23.534], [4.375, 4.639, 23.481], [6.247, 8.759, 17.934], [6.266, 6.293, 17.818], [5.119, 7.573, 14.989], [9.615, 4.686, 21.527], [3.04, 3.941, 17.663], [9.624, 7.407, 21.72], [9.624, 0.685, 23.106], [6.123, 9.934, 21.522], [4.406, 8.805, 19.783], [4.385, 3.455, 19.857], [6.078, 10.143, 19.301], [0.633, 0.974, 19.614], [2.625, 5.933, 23.108], [7.89, 7.502, 13.298], [2.766, 9.812, 14.775], [9.614, 9.934, 21.522], [6.045, 3.572, 17.786], [7.873, 4.641, 23.489], [6.124, 4.685, 21.527], [6.126, 0.684, 23.107], [0.909, 8.808, 19.869], [7.629, 2.317, 17.918], [1.169, 2.186, 15.106], [4.375, 1.829, 23.534], [0.876, 3.27, 22.008], [8.012, 7.452, 18.194], [2.266, 10.445, 19.546], [2.622, 4.681, 21.525], [2.283, 6.598, 18.796], [4.377, 8.519, 22.005], [2.626, 2.155, 21.716], [6.125, 7.406, 21.722], [2.622, 9.93, 21.52], [4.584, 7.466, 18.242], [9.635, 10.089, 19.448], [0.873, 9.889, 23.473], [0.876, 7.081, 23.534], [7.894, 6.052, 19.677], [3.202, 7.981, 16.948], [0.875, 8.518, 22.004], [6.012, 1.057, 17.801], [7.875, 3.275, 22.011], [6.19, 4.908, 19.359], [7.876, 7.083, 23.536], [4.376, 3.27, 22.007], [0.88, 3.979, 19.812], [4.393, 2.304, 18.037], [0.877, 1.83, 23.533], [9.624, 5.935, 23.111], [6.127, 2.157, 21.722], [8.986, 4.016, 17.568], [1.073, 7.857, 17.856], [6.126, 5.934, 23.112], [9.625, 2.158, 21.72], [0.874, 4.639, 23.479], [5.97, 0.273, 14.391], [2.452, 3.774, 15.71], [8.05, 0.778, 19.171], [2.625, 7.404, 21.718], [1.684, 9.92, 17.689], [7.874, 8.524, 22.008], [8.737, 6.616, 16.091], [8.26, 0.613, 14.574], [8.184, 2.041, 16.014], [10.161, 10.21, 15.209], [3.215, 1.702, 16.534], [4.518, 5.984, 19.651], [7.845, 10.095, 12.682], [4.176, 0.513, 13.331], [6.219, 8.668, 13.867], [9.103, 4.6, 15.61], [7.853, 9.154, 15.288], [9.555, 8.902, 17.831], [3.085, 7.511, 14.905], [0.538, 4.702, 15.655], [2.997, 5.625, 15.415], [7.878, 3.467, 19.794], [9.766, 0.289, 10.874], [9.66, 8.19, 14.775], [9.494, 1.515, 13.362], [10.06, 6.49, 18.462], [0.901, 7.785, 15.856], [0.63, 2.541, 12.88], [1.631, 0.369, 15.873], [5.983, 7.506, 11.828]]}, "run_times": ["melt and quench of 2 cells with the learned potential PET-MAD, 64 runs (168 atoms): 2,238 to 5,325 s each on 4 vCPUs (AMD EPYC, Intel Xeon).", "r²SCAN relaxation, 127 runs (168 atoms): 553 to 5,381 s each on 16 vCPUs (AMD EPYC, Intel Xeon).", "HSE06 single point, 4 runs (168 atoms): 785 to 1,457 s each on 16 vCPUs (AMD EPYC, Intel Xeon)."]}